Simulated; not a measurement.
{"formula": "AgCd2GaSe4", "space_group": "I-42m", "property": "surface energy and band edges", "of": {"face": "(1 1 0)", "terminations": ["AgGaSe2, with Se at 2.00 Å beneath it as cut", "Se, with 2 Cd at 0.14 Å beneath it as cut"]}, "method": {"name": "r²SCAN+rVV10 on a slab, with HSE06 for the band edges that are marked so", "program": "dft", "known_error": "In our tests on ten faces, ionisation energies were on average 0.4 eV off in HSE06 and 0.8 in r²SCAN, and up to 1.1 and 1.7 too low (MgO), and seven faces' affinities 0.3 and 0.4 eV off on average, and up to 0.9 and 1.2; the surface energy is untested."}, "notes": ["The cut breaks 4.1 Cd–Se (2.64 Å), 2.0 Ag–Se (2.65 Å) and 2.0 Ga–Se (2.41 Å) bonds per nm², for the two new faces together.", "The slab's two sides differ, so its energy and stress are their means, and any pair of numbers is in the order of the terminations.", "The slab is bare and stoichiometric. A learned potential (PET-OMat) chose its cut and starting positions, from which r²SCAN+rVV10 relaxed it, with its middle held. A reconstruction may have been missed.", "The remaining notes are on the crystal's structure and ground state.", "r²SCAN+rVV10 puts Cu's and Ag's filled d levels too high, so such a compound's gap is typically 0.6 to 1.1 eV too narrow, and can close."], "values": {"mean_surface_energy_J_per_m2": 0.48, "ionisation_energy_eV": [5.79, 5.83], "electron_affinity_eV": [4.92, 4.95], "ionisation_energy_hse06_eV": [6.12, 6.17], "electron_affinity_hse06_eV": [4.68, 4.72], "mean_tensile_surface_stress_averaged_over_directions_N_per_m": 0.5, "outer_atoms_move_out_from_slab_middle_A": [{"Ag": -0.55, "Se": 0.21, "Ga": -0.52}, {"Se": 0.39}]}, "structure": {"cell": {"a": 6.053, "c": 11.533}, "sites": [["Ag", "2a", 0, 0, 0], ["Cd", "4d", 0, 0.5, 0.25], ["Ga", "2b", 0, 0, 0.5], ["Se", "8i", 0.2334, 0.2334, 0.383]], "relaxed_in": "r²SCAN+rVV10", "starting_structure": "a calculated one from the Alexandria database", "slab": {"atoms": 40, "thickness_A": 21.4, "surface_cell": {"a": 7.18, "b": 7.18, "gamma": 106.8}}}, "ground_state": {"method": "r²SCAN+rVV10", "program": "dft", "energy_above_hull_meV_per_atom": 2, "magnetic_order": "none"}, "run_times": {"this_property": ["The learned potential PET-OMat, first guess at the structure, which DFT may not use (8 atoms): 9 s on 4 vCPUs (AMD EPYC).", "The learned potential PET-OMat, screening and relaxations of candidate slabs, 3 runs (at most 128 atoms): from 61 s (1 face) to 3.9 min (13 faces) on 16 vCPUs, summing to 6.1 min.", "r²SCAN+rVV10 single point, 8 runs (cell with vacuum): from 19 s (24 atoms, 25 k-points) to 2.0 min (64 atoms, 15 k-points) on 16 vCPUs (AMD EPYC), summing to 6.5 min.", "r²SCAN+rVV10 single point, 5 runs: from 17 s (8 atoms, 128 k-points) to 58 s (16 atoms, 105 k-points) on 4 vCPUs (AMD EPYC), summing to 2.9 min.", "r²SCAN+rVV10 relaxation in a fixed cell, 6 runs (cell with vacuum): from 30 s (32 atoms, 16 k-points, 3 steps) to 2.9 min (64 atoms, 8 k-points, 6 steps) on 16 vCPUs (AMD EPYC), summing to 7.3 min.", "r²SCAN+rVV10 single point with band energies, 3 runs (cell with vacuum): from 35 s (32 atoms, 25 k-points, bands at 16 k-points) to 3.4 min (64 atoms, 15 k-points, bands at 14 k-points) on 16 vCPUs (AMD EPYC), summing to 5.0 min.", "r²SCAN+rVV10 single point with band energies, 2 runs (8 atoms, bands at 1 k-point): 12 s (75 k-points) and 14 s (5×5×5 k-mesh) on 4 vCPUs (AMD EPYC).", "HSE06 single point with band energies (8 atoms, 75 k-points, bands at 1 k-point): 38 s on 16 vCPUs (AMD EPYC).", "HSE06 single point, 2 runs (24 atoms, 9 k-points, cell with vacuum): 6.5 to 11 min each on 16 vCPUs (AMD EPYC).", "HSE06 single point (48 atoms, 6 k-points, cell with vacuum): 3.5 h on 32 vCPUs (AMD EPYC).", "Together these used 124 vCPU-hours.", "These runs were for 3 cuts of its faces together."]}}